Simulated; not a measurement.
{"defect": "a dangling bond on As, backed by two Ga and one As", "passivant": "SH", "place": "1.2 Å into the GaAs from interface 2, the lower As-terminated (001) face of GaAs under Al₂O₃", "stack": "Al₂O₃ on As-terminated GaAs(001)", "series": ["one dangling bond's passivants (at H108, a dangling bond on As, backed by two Ga and one As) in a stack of Al₂O₃ on As-terminated GaAs(001), by the passivant", "SH on the dangling bonds in a stack of Al₂O₃ on As-terminated GaAs(001)"], "model": "The clean cell has 242 atoms and is 11.3 × 11.3 Å in the plane. It repeats 19 Å of GaAs and 12 Å of amorphous Al₂O₃, with no vacuum. The cell is a periodic stack of 19 Å of GaAs(001), at its own r²SCAN lattice in the plane, and 12 Å of amorphous Al₂O₃, of about 3.1 g/cm³. The channel's two faces have 12 As–Al and 4 As–H bonds, and 4 As–As between their own atoms. The film has just enough oxygen to close every shell. The learned potentials NEP89 and PET-MAD melted the film and cooled it over about 110 ps, with restraints that kept the faces' chosen bonds, the layers and a small dipole, and kept it from crystallising. It was chosen from several such quenches for a clean gap and a weak field in the channel, in r²SCAN. r²SCAN made and undid 24 defects in it, to let it settle, and relaxed its atoms and its period. A real interface has many local structures, and this is only one model. Its faces' As was allowed to bond to the film's metal but not to O, which sets a large dipole. Eight As atoms there are threefold. In HSE06 the film's bands, and probably its defects' levels with them, lie 1.0 eV lower against the channel than on a cation-terminated (001) face, and the barrier for electrons is 0.4 eV in place of 1.4. Measured barriers are nearer the latter.", "method": "Plane-wave PAW DFT in our DFT code, with waves that fade out about a cutoff of 510 eV and end at 561, the one k-point (¼, ¼, ¼) and 0.01 eV of Gaussian smearing. The meta-GGA r²SCAN and the screened hybrid HSE06 each relaxed all the atoms, at a fixed lattice. The learned potential PET-MAD, which knows no charge, relaxed 12 starts of the bare defect and 54 with the passivant, and proposed their forms. Rough neutral single points, and then the relaxed states' orbitals, suggested which charges could be stable with the Fermi level between about -1.6 and 1.8 eV on HSE06's scale below. No charge past ±4 was tried, nor past ±2 in a cell that differs from the clean one only by an O atom or an added H. r²SCAN relaxed the likeliest forms, and any that were built by rule, with the charge +1, 0 or −1 when bare and +2, +1, 0, −1, −2, −3 or −4 with the passivant. For the passivated defect that search had two rounds, whose starts and forms are counted together, repeats included. The second had more and other distortions, and handed up to twice as many forms to r²SCAN. HSE06 relaxed the lowest of them, and further starts. Each charge's lowest state was then solved again with a free spin and a search for lower electronic states. A charge counts only if it stays at the defect, and its periodic images are removed by this study's own solution of Komsa and Pasquarello's model for layered dielectrics. The single points are only of the charges that HSE06 holds. So small a cell can't show a shallow level. A layer's band edges are calculated apart, in the same functional on a k-mesh, and lined up by the potential at its inner atoms. They are the bulk material's, and lack a thin layer's confinement, though a monolayer's are those of the lone sheet. A crystal's have r²SCAN's shift from spin–orbit coupling, which nothing else has, and a glass's lie in the tails of its bands. No energy has vibrations or temperature.", "known_errors": "Against 10 measured activation energies of H₂'s reaction with dangling bonds and of the H's loss, with zero-point terms, HSE06 was 0.35 eV off on average (16% of their size). That missed our marks, but beat predicting no change between like cases. The others' mean misses were: HISS 0.36 eV (17%), r²SCAN 0.39 eV (18%). At the Si and Ge of a channel, its barriers counted from H₂ in the gas were on average 0.33 eV too low (21%), and its energies to free an H atom 0.48 eV too high (18%). Some of the measured barriers count from H₂ dissolved in the oxide, which could move that first error by 0.1 eV (6%) either way. Those are all in Si, SiGe, SiC or SiO₂, and no other material's, passivant's or step's energy was checked. r²SCAN's anharmonic X–H stretches were on average 2.6% from 12 measured ones, some of them on free surfaces. That failed our check, as it did no better between like cases than predicting no change. Against 10 measured levels of dangling bonds at Si and SiC under SiO₂, HSE06 was 0.58 eV off on average (28% of the gap). That failed our check, as it did no better between like cases than predicting no change. On Si its +1/0 levels were on average 0.31 eV too low (28%), and its 0/−1 levels 0.13 eV too high (12%). On SiC those of a C adatom over a second-layer C, which may not be the measured centre, were 2.01 eV too high (62%). Against 46 measured levels of main-group defects in bulk crystals, placed in the middle of such stacks' channels, HSE06 gave a value for 43, and was 0.13 eV off on average (7% of the gap). That missed our marks, but beat predicting no change between like cases. Against 24 measured levels of transition metals placed likewise, HSE06 was 0.18 eV off on average (13% of the gap). That passed our check. Against 9 measured levels in insulators, which are less surely assigned, HSE06 gave a value for 7, and was 0.54 eV off on average (8% of the insulator's calculated gap), mostly too low. That missed our marks, but beat predicting no change between like cases. Against 36 measured valence offsets at insulators, HSE06 was 0.73 eV off on average (36% of their size), mostly too low. That missed our marks, but beat predicting no change between like cases. HSE06's isotropic hyperfine couplings were a median of 22% from 9 measured ones. That missed our marks, but beat predicting no change between like cases. This stack's HSE06 barrier for holes from GaAs into amorphous Al₂O₃, as a mean over its interfaces, is 1.01 eV (36%) over the median of 3 laboratories' measurements, which span 0.7 eV. This stack's HSE06 barrier for electrons from the valence edge of GaAs into amorphous Al₂O₃, as a mean over its interfaces, is 1.87 eV (54%) under the median of 2 laboratories' measurements. A 4×4 k-mesh moved r²SCAN's formation energies of seven defects by up to 0.03 eV (about 1%) in a stack on Si that is 12 Å wide, and a Si vacancy's by 0.18 eV (about 5%) in one of 11 Å. The search for forms had one round unless the method says two, and it can miss a lower one, above all in a glass. After one round, a harder search put some charge over 0.1 eV lower in r²SCAN in 18 of 70 random defects, by 0.55 eV on average (19% of those formation energies) and up to 1.3. After two, a third round did so in 8 of 50 others, by 0.47 eV on average (23% of those formation energies) and up to 1.0. A state with fewer than two unpaired electrons had our DFT code's light search for lower electronic states, and its standard one lowered none of 180 such states. In 139 defects, VASP's r²SCAN levels on the same structures differed by 0.02 eV on average (0.8% of the first layer's HSE06 gap). In 73 cases drawn at random, a wider search from another seed found a passivated form over 0.1 eV lower in r²SCAN for 21, by up to 3.44 eV (74% of its binding energy). In 69 cases, VASP's r²SCAN binding energy on the same structures differed by 0.03 eV on average (0.5%).", "notes": ["The stack was built round an H atom at this site, so a larger passivant may have less room than one that was there as the insulator grew.", "In each charge the search preferred forms in which the passivant stays as a cap on that atom. One with other bonds can be lower.", "Bare: None of the other charges that were tried gave HSE06 a deep level in that range. This cell can't show a shallow level.", "With the passivant: In HSE06 no charge that was tried stayed at the defect."], "conventions": "Edges, levels and orbitals count from each functional's own valence edge of GaAs, where that layer comes nearest to the bare defect. A built-in field makes that edge vary with depth, which moves any energy that changes the charge. A binding energy is what it takes to remove the passivant, and a reaction energy is negative where passivation gives energy off. A solid element has its r²SCAN structure, a dense k-mesh, and no spin unless it's Cr, Mn, Fe, Co or Ni. An energy at an edge or at mid-gap has the Fermi level there in GaAs, and each defect in its lowest held charge. Atoms keep their numbers in the clean stack, added ones follow those, and z runs across the layers. Each near atom is at its periodic image nearest the defect, so a bond may cross the cell's edge. An IAO charge is an atom's charge in our DFT code's intrinsic atomic orbitals.", "band_edges_eV": {"HSE06": {"GaAs": {"valence": 0.0, "conduction": 1.25}, "amorphous Al₂O₃": {"valence": -3.65, "conduction": 1.79}}, "HISS": {"GaAs": {"valence": 0.0, "conduction": 1.62}, "amorphous Al₂O₃": {"valence": -4.22, "conduction": 2.28}}, "TASK": {"GaAs": {"valence": 0.0, "conduction": 1.56}, "amorphous Al₂O₃": {"valence": -3.36, "conduction": 2.75}}, "r²SCAN": {"GaAs": {"valence": 0.0, "conduction": 0.85}, "amorphous Al₂O₃": {"valence": -3.06, "conduction": 1.32}}, "G₀W₀ from HSE06, in the bulk crystal, on HSE06's scale, with no like correction to the defect's levels": {"known_error": "G₀W₀'s edges aren't shown to be better than the hybrids'. It has no vertex terms or vibrations, its gap of Si is 1.41 eV, or 26% over the 1.12 measured at room temperature, and a start from r²SCAN made seven crystals' gaps 6 to 15% narrower.", "GaAs": {"valence": -0.58, "conduction": 0.91}}}, "lowest_held_charges_as_the_Fermi_level_rises_through_that_gap": {"bare": {"HSE06": ["−1"], "HISS": ["−1"], "TASK": ["−1"], "r²SCAN": ["−1"]}, "passivated": {}}, "charge_transition_levels_eV": {"bare": "No deep level was found.", "passivated": "No deep level was found."}, "bare_at_mid-gap_in_HSE06": [{"charge": "−1", "net_spin_moment_mu_B": 0, "atoms": [{"atom": "As5", "bonds_angstrom": {"Ga14": 2.481, "As4": 2.483, "Ga13": 2.541}, "bond_angles_degrees": [98.6, 102.3, 107.4], "iao_charge": -0.1, "iao_charge_in_the_clean_stack": 0.18}], "largest_move_of_a_host_atom_angstrom": {"within 5 Å": 0.51, "beyond": 0.1}, "included_correction_for_periodic_images_eV": 0.05}], "charges_tried_and_not_held_with_the_passivant": {"HSE06": {"−4": "the charge or a change of bonds went elsewhere in the stack"}, "r²SCAN": {"+2": "a hole lay in the stack's own filled states, wholly or in part", "+1": "the charge or a change of bonds went elsewhere in the stack", "0": "the charge or a change of bonds went elsewhere in the stack", "−1": "the charge or a change of bonds went elsewhere in the stack", "−2": "the charge or a change of bonds went elsewhere in the stack", "−3": "the charge or a change of bonds went elsewhere in the stack", "−4": "the charge or a change of bonds went elsewhere in the stack"}}, "run_times": ["r²SCAN relaxation in our DFT code, 5 runs (241 to 242 atoms): 146 to 766 s each on 16 vCPUs (AMD EPYC, Intel Xeon).", "search of the defect's forms with the learned potential PET-MAD, 3 runs (241 to 243 atoms): 129 to 389 s each on 16 vCPUs (AMD EPYC, Intel Xeon).", "r²SCAN single point with a search for lower states in our DFT code, 2 runs (241 to 242 atoms): 100 to 229 s each on 32 vCPUs (AMD EPYC, AMD EPYC 9755).", "r²SCAN rough single points on the proposed forms in our DFT code, 4 runs (241 to 243 atoms): 52 to 254 s each on 16 vCPUs (AMD EPYC, AMD EPYC 9755).", "r²SCAN relaxation in our DFT code, 24 runs (241 to 243 atoms): 15 to 83 s each on one H100.", "HSE06 relaxation in our DFT code (242 atoms): 32 s on one H200.", "HSE06 single point with a search for lower states in our DFT code (242 atoms): 48 s on one H200.", "HSE06 relaxation in our DFT code, 2 runs (241 atoms): 460 to 2,180 s each on 32 vCPUs (AMD EPYC 9755, Intel Xeon).", "HSE06 relaxation in our DFT code, 2 runs (241 to 243 atoms): 21 to 36 s each on one H100.", "HSE06 single point with a search for lower states in our DFT code (241 atoms): 1,109 s on 32 vCPUs (Intel Xeon).", "HISS single point with a search for lower states in our DFT code (241 atoms): 62 s on one H100.", "HISS single point with a search for lower states in our DFT code (242 atoms): 74 s on one H200.", "TASK single point with a search for lower states in our DFT code (241 atoms): 14 s on one H100.", "TASK single point with a search for lower states in our DFT code (242 atoms): 99 s on 32 vCPUs (AMD EPYC)."]}